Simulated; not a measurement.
{"formula": "Cs6BaF8", "space_group": "Fm-3m", "property": "refractive index and optical absorption", "method": {"name": "r²SCAN by independent particles, moved to HSE06's gap, without excitons, local fields, phonons or spin–orbit coupling", "program": "dft", "known_error": "In our tests on 54 crystals with direct gaps over 1.2 eV, it missed the refractive index measured below the gap by 3% on average, while Abbe numbers were about a quarter too high, and absorption near the edge was often only half the measured."}, "notes": ["The onsets rest on HSE06's gap, which is too narrow in such halides, and leave out excitons, which lower a real edge and so take back part of that error. In our tests on five, that gap lay from 1.5 eV under the measured edge of absorption to 0.3 above it.", "The remaining notes are on the crystal's structure and ground state.", "The gap of a halide in r²SCAN is typically 25 to 35% too narrow, by our tests."], "structure": {"cell": {"a": 12.011}, "sites": [["Cs", "24d", 0, 0.25, 0.25], ["Ba", "4a", 0, 0, 0], ["F", "8c", 0.25, 0.25, 0.25], ["F", "24e", 0.2144, 0, 0]], "relaxed_in": "r²SCAN", "starting_structure": "a calculated one from the Alexandria database"}, "values": {"refractive_index_at_long_wavelengths": 1.47, "electronic_permittivity": 2.16, "refractive_index_at_589_nm": 1.48, "abbe_number": 76, "onset_of_direct_absorption_at_1_per_μm_eV": 7.47, "onset_above_band_gap_eV": 0.42, "onset_of_direct_absorption_at_10_per_μm_eV": 8.73, "direct_absorption_at_589_nm_per_μm": 0, "efficiency_of_an_ideal_solar_cell_0.5_μm_thick_by_direct_absorption_percent": 0.0}, "ground_state": {"method": "r²SCAN", "program": "dft", "energy_above_hull_meV_per_atom": 34, "magnetic_order": "none"}, "notes_on_the_results": {"notes": ["Every transition is moved up by 1.08 eV, which makes the least direct gap 7.05 eV, as in HSE06. That is also its band gap.", "The transition across r²SCAN's least direct gap, at Γ, is weak: its Kane energy 2|p|²/m is 0.12 eV, as a mean over polarisations. That is summed over the 3 transitions within about 0.03 eV of the lowest. The first transition at that point whose mean Kane energy is 1 eV or more lies 0.41 eV higher.", "Direct absorption that is under 1 per μm, but can still matter in a thick piece, begins at the least direct gap of 7.05 eV.", "Up to 14 eV, the mean ε₂, smoothed by 0.1 eV, has a peak of 1.7 at 11.5 eV."]}, "run_times": {"this_property": ["HSE06 single point with band energies (15 atoms, 16 k-points, bands at 2 k-points): 17 s on 16 vCPUs (Intel Xeon).", "r²SCAN single point with independent-particle optics (15 atoms, 4×4×4 k-mesh, 148 bands, k·p interpolation between the k-points): 50 s on 4 vCPUs (Intel Xeon).", "r²SCAN single point with independent-particle optics (15 atoms, 4×4×4 k-mesh, 1 k-point for the optics, 53 empty bands): 34 s on 4 vCPUs (Intel Xeon).", "Together these used 10 vCPU-minutes."]}}